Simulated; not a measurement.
{"material": "La₀.₅Bi₀.₅ScO₃/BaTi₀.₂₅Ge₀.₇₅O₃ on BaTi₀.₂₅Ge₀.₇₅O₃(001)", "family": "junctions of perovskite oxides", "design": {"substrate": "BaTi0.25Ge0.75O3", "face": "001", "first": "La0.5Bi0.5ScO3", "second": "BaTi0.25Ge0.75O3"}, "junction": "La₀.₅Bi₀.₅ScO₃/BaTi₀.₂₅Ge₀.₇₅O₃ on BaTi₀.₂₅Ge₀.₇₅O₃(001)", "structure": "perovskite", "substrate": "BaTi₀.₂₅Ge₀.₇₅O₃", "face": "(001)", "method": {"program": "dft", "version": "0.2.0 for most permittivities and relaxations of superlattices", "settings": "PAW at 520 eV. Each layer is relaxed in r²SCAN as a strained bulk crystal. Its band edges are those of a dielectric-dependent hybrid, which is PBE0 with its share of exact exchange set once to the inverse of the layer's electronic permittivity in r²SCAN. r²SCAN adds the shifts from a finer k-mesh and from spin–orbit coupling. The potentials at the atoms of an r²SCAN superlattice line up the two layers, whose middles are held while the interfaces relax, and the barriers are the mean of its two interfaces'."}, "check_against_measurements": {"summary": "The barrier for holes was compared with five measured junctions (Schafranek et al., 2011; Treske et al., 2015; Baniecki et al., 2017; Kim et al., 2019; Hoffmann et al., 2026), which are too few for a verdict. Two of the five are photoemission values that their authors think 0.3 and 0.4 eV too small, and two more junctions were left out since laboratories disagree. Its mean error was 0.58 eV in a value, more than the measured values' mean size of 0.34 eV, and 0.43 eV in a change between two junctions, which beats predicting no change (0.73 eV) only through one of the five. Two barriers calculated as 1.1 eV were measured as 0.16 and 0.30 eV, and one calculated as −0.54 eV as 0.15 eV. HSE06, which hadn't been chosen beforehand, did better on the same five, with 0.37 eV in a value and 0.16 eV in a change. The barrier for electrons did worse than predicting no change, with a mean error of 1.2 eV on six junctions, whose values were derived from valence offsets and gaps, or from tunnelling fits that their authors call underestimates (Kim et al., 2017 and 2019; Cho et al., 2021). Alloys and the gaps are unchecked.", "properties": {"barrier for holes": {"bar": "missed, with too few cases, an error in a change of 0.43 eV, against a bar of 0.35 and 0.73 for predicting no change, and an error in a value of 0.58 eV, against a bar of 0.17", "least_change_taken_as_resolved": "0.75 eV"}}, "failed": {"barrier for electrons": "an error in a change of 0.83 eV, against a bar of 0.13 and 0.27 for predicting no change"}}, "warnings": "An alloy is one small ordered cell, the interfaces are undoped, and the atoms don't vibrate. Whether a layer could be grown, or would relax its strain, separate or take another structure, is untested. Each bulk layer keeps a centre of inversion, so a ferroelectric is calculated unpolarised. The superlattice's free planes can polarise. In five junctions with a titanate, barring their moves in the plane changed the r²SCAN line-up by up to 0.05 eV. Relaxed in the DFT code's r²SCAN, eleven alloys' lattice constants lay from 0.1% below to 0.8% above the interpolated ones, so an alloy's strains can be out by that much. Two B cations in equal amounts are in rock-salt order, whose gap may be far from a random alloy's. The layers share an AO plane at one interface and a BO₂ plane at the other, and the barriers are the mean of the two. Those planes leave no charge even where the cations' valences differ, so any electron gas is left out.", "definitions": "The barrier for electrons is the second layer's conduction edge less the first's, and that for holes is the first's valence edge less the second's. Of the four methods, the last is the result, and the only one that the check against measurements speaks of. The substrate only sets the lattice in the plane. Strain is positive under tension, against a lattice that in an alloy is interpolated linearly between calculated ones.", "barriers_from_the_first_layer_into_the_second_eV": {"r²SCAN": {"electrons": -2.269, "holes": 0.783}, "HSE06": {"electrons": -2.335, "holes": 1.164}, "dielectric-dependent hybrid": {"electrons": -2.332, "holes": 1.119}, "that hybrid with spin–orbit coupling": {"electrons": -1.66, "holes": 1.121}}, "calculated_alignment": "staggered (type II)", "layers": [{"material": "La₀.₅Bi₀.₅ScO₃", "is_an_ordered_model_of_an_alloy": true, "strains_along_the_cell_vectors_in_the_plane_percent": [-2.57, -2.57], "principal_strains_in_the_plane_percent": [-2.57, -2.57], "strain_along_the_growth_percent": 2.58, "mean_bonds_A": {"Sc–O": 2.093}, "mean_B_O_B_angles_degrees": {"in the plane": 144.9, "across the plane": 149.7}, "electronic_permittivity_r2scan": 5.34, "share_of_exact_exchange": 0.187, "orbitals_of_the_edges_r2scan": {"valence": {"O 2p": 0.784, "La 5d": 0.007, "La 4f": 0.011, "Bi 6s": 0.179, "Bi 6p": 0.014}, "conduction": {"O 2s": 0.063, "O 2p": 0.142, "Sc 3d": 0.198, "La 5d": 0.021, "La 4f": 0.027, "Bi 6p": 0.533}}, "gap_eV": {"r²SCAN": 3.486, "HSE06": 4.196, "dielectric-dependent hybrid": 4.444, "that hybrid with spin–orbit coupling": 3.77}, "structure_before_relaxing_A": {"symbols": ["O", "O", "O", "O", "O", "O", "O", "O", "O", "O", "O", "O", "Sc", "Sc", "Sc", "Sc", "La", "Bi", "La", "Bi"], "cell": [[5.568, 0.0, 0.0], [0.0, 5.568, 0.0], [0.0, 0.0, 8.209355]], "positions": [[1.2528, 1.5312, -0.20524], [4.0368, 1.2528, 0.20524], [1.5312, 4.3152, -0.20524], [4.3152, 4.0368, 0.20524], [0.278392, 0.0, 2.052339], [2.505608, 2.784, 2.052339], [1.2528, 1.5312, 4.309917], [4.0368, 1.2528, 3.899438], [1.5312, 4.3152, 4.309917], [4.3152, 4.0368, 3.899438], [-0.278392, 0.0, 6.157016], [3.062392, 2.784, 6.157016], [0.0, 0.0, 0.0], [2.784, 2.784, 0.0], [0.0, 0.0, 4.104678], [2.784, 2.784, 4.104678], [2.784, 0.0, 2.052339], [0.0, 2.784, 2.052339], [2.784, 0.0, 6.157016], [0.0, 2.784, 6.157016]]}, "structure_after_relaxing_A": {"symbols": ["O", "O", "O", "O", "O", "O", "O", "O", "O", "O", "O", "O", "Sc", "Sc", "Sc", "Sc", "La", "Bi", "La", "Bi"], "cell": [[5.568, 0.0, 0.0], [0.0, 5.568, 0.0], [0.0, 0.0, 8.290626]], "positions": [[1.094216, 1.69201, 7.775389], [3.835828, 1.064045, 0.337583], [1.732172, 4.503955, 7.953044], [4.473784, 3.87599, 0.515237], [0.495503, 0.167948, 2.072657], [2.192043, 2.888708, 2.072657], [1.094216, 1.69201, 4.66055], [3.835828, 1.064045, 3.807731], [1.732172, 4.503955, 4.482896], [4.473784, 3.87599, 3.630076], [5.072497, -0.167948, 6.21797], [3.375957, 2.679292, 6.21797], [-0.0, -0.0, 0.0], [2.784, 2.784, 0.0], [-0.0, -0.0, 4.145313], [2.784, 2.784, 4.145313], [2.839433, -0.210152, 2.072657], [-0.0561, 2.601414, 2.072657], [2.728567, 0.210152, 6.21797], [0.0561, 2.966586, 6.21797]]}}, {"material": "BaTi₀.₂₅Ge₀.₇₅O₃", "is_an_ordered_model_of_an_alloy": true, "strains_along_the_cell_vectors_in_the_plane_percent": [0.0, 0.0], "principal_strains_in_the_plane_percent": [0.0, 0.0], "strain_along_the_growth_percent": -0.16, "mean_bonds_A": {"Ti–O": 2.004, "Ge–O": 1.955}, "mean_B_O_B_angles_degrees": {"in the plane": 180.0, "across the plane": 180.0}, "electronic_permittivity_r2scan": 5.1, "share_of_exact_exchange": 0.196, "orbitals_of_the_edges_r2scan": {"valence": {"O 2p": 1.0}, "conduction": {"O 2s": 0.167, "O 2p": 0.24, "Ti 4s": 0.03, "Ti 3d": 0.019, "Ge 4s": 0.529, "Ba 6s": 0.009}}, "gap_eV": {"r²SCAN": 2.0, "HSE06": 3.026, "dielectric-dependent hybrid": 3.23, "that hybrid with spin–orbit coupling": 3.231}, "structure_before_relaxing_A": {"symbols": ["O", "O", "O", "O", "O", "O", "O", "O", "O", "O", "O", "O", "Ti", "Ge", "Ge", "Ge", "Ba", "Ba", "Ba", "Ba"], "cell": [[5.568, 0.0, 0.0], [0.0, 5.568, 0.0], [0.0, 0.0, 7.874]], "positions": [[1.2528, 1.5312, -0.196859], [4.0368, 1.2528, 0.196859], [1.5312, 4.3152, -0.196859], [4.3152, 4.0368, 0.196859], [0.278388, 0.0, 1.9685], [2.505612, 2.784, 1.9685], [1.2528, 1.5312, 4.133859], [4.0368, 1.2528, 3.740141], [1.5312, 4.3152, 4.133859], [4.3152, 4.0368, 3.740141], [-0.278388, 0.0, 5.9055], [3.062388, 2.784, 5.9055], [0.0, 0.0, 0.0], [2.784, 2.784, 0.0], [0.0, 0.0, 3.937], [2.784, 2.784, 3.937], [2.784, 0.0, 1.9685], [0.0, 2.784, 1.9685], [2.784, 0.0, 5.9055], [0.0, 2.784, 5.9055]]}, "structure_after_relaxing_A": {"symbols": ["O", "O", "O", "O", "O", "O", "O", "O", "O", "O", "O", "O", "Ti", "Ge", "Ge", "Ge", "Ba", "Ba", "Ba", "Ba"], "cell": [[5.568, 0.0, 0.0], [0.0, 5.568, 0.0], [-3e-06, 8e-06, 7.861071]], "positions": [[1.416256, 1.416263, 7.861069], [4.151725, 1.416275, 2e-06], [1.416273, 4.151732, 7.861068], [4.151741, 4.151745, 1e-06], [1e-06, 5e-06, 2.005241], [2.783997, 2.784001, 1.993712], [1.391961, 1.391966, 3.930537], [4.176386, 1.391618, 3.930532], [1.391611, 4.17639, 3.930539], [4.176036, 4.176041, 3.930534], [5.567997, 3e-06, 5.85583], [2.784, 2.784006, 5.867359], [0.0, -0.0, -0.0], [2.784, 2.784, -0.0], [-1e-06, 4e-06, 3.930535], [2.783999, 2.784004, 3.930535], [2.784, 2e-06, 1.987472], [-1e-06, 2.784003, 1.98747], [2.783997, 5e-06, 5.873599], [-2e-06, 2.784004, 5.873601]]}}], "superlattice": {"thicknesses_A": {"BaTi₀.₂₅Ge₀.₇₅O₃": 21.6, "La₀.₅Bi₀.₅ScO₃": 26.9}, "atoms_held": [1, 3, 6, 8, 11, 14, 17, 20, 23, 26, 29, 31, 34, 36, 39, 42, 45, 48, 51, 53, 56, 59, 63, 66, 70, 73, 76, 79, 82, 85, 89, 92, 95, 98, 102, 105, 108, 111, 115, 118], "structure_before_relaxing_A": {"symbols": ["O", "O", "O", "O", "O", "O", "O", "O", "O", "O", "O", "O", "O", "O", "O", "O", "O", "O", "O", "O", "O", "O", "O", "O", "O", "O", "O", "O", "O", "O", "O", "O", "O", "Ti", "Ti", "Ti", "Ge", "Ge", "Ge", "Ge", "Ge", "Ge", "Ge", "Ge", "Ba", "Ba", "Ba", "Ba", "Ba", "Ba", "Ba", "Ba", "Ba", "Ba", "Ba", "O", "O", "O", "O", "O", "O", "O", "O", "O", "O", "O", "O", "O", "O", "O", "O", "O", "O", "O", "O", "O", "O", "O", "O", "O", "O", "O", "O", "O", "O", "O", "O", "O", "O", "O", "O", "O", "O", "O", "Sc", "Sc", "Sc", "Sc", "Sc", "Sc", "Sc", "Sc", "Sc", "Sc", "Sc", "Sc", "Sc", "La", "La", "La", "Bi", "Bi", "Bi", "La", "La", "La", "La", "Bi", "Bi", "Bi"], "cell": [[5.568, 0.0, 0.0], [0.0, 5.568, 0.0], [-8e-06, 2.2e-05, 48.56248]], "positions": [[1.416259, 1.416255, -2e-06], [1.416256, 1.416263, 7.861069], [1.416253, 1.416271, 15.72214], [4.151722, 1.416283, 7.861073], [4.151719, 1.416291, 15.722144], [1.416276, 4.151724, -3e-06], [1.416273, 4.151732, 7.861068], [1.41627, 4.15174, 15.722139], [4.151738, 4.151753, 7.861072], [4.151735, 4.151761, 15.722143], [1e-06, 5e-06, 2.005241], [-2e-06, 1.3e-05, 9.866312], [5.567995, 2.1e-05, 17.727383], [2.783997, 2.784001, 1.993712], [2.783994, 2.784009, 9.854783], [2.783991, 2.784017, 17.715854], [1.391961, 1.391966, 3.930537], [1.391958, 1.391974, 11.791608], [1.391955, 1.391982, 19.652679], [4.176386, 1.391618, 3.930532], [4.176383, 1.391626, 11.791603], [4.17638, 1.391634, 19.652674], [1.391611, 4.17639, 3.930539], [1.391608, 4.176398, 11.79161], [1.391605, 4.176406, 19.652681], [4.176036, 4.176041, 3.930534], [4.176033, 4.176049, 11.791605], [4.17603, 4.176057, 19.652676], [5.567997, 3e-06, 5.85583], [5.567994, 1.1e-05, 13.716901], [2.784, 2.784006, 5.867359], [2.783997, 2.784014, 13.72843], [2.783994, 2.784022, 21.589501], [-0.0, 0.0, 0.0], [5.567997, 8e-06, 7.861071], [5.567994, 1.6e-05, 15.722142], [2.783997, 2.784008, 7.861071], [2.783994, 2.784016, 15.722142], [-1e-06, 4e-06, 3.930535], [5.567996, 1.2e-05, 11.791606], [5.567993, 2e-05, 19.652677], [2.783999, 2.784004, 3.930535], [2.783996, 2.784012, 11.791606], [2.783993, 2.78402, 19.652677], [2.784, 2e-06, 1.987472], [2.783997, 1e-05, 9.848543], [2.783994, 1.8e-05, 17.709614], [5.567999, 2.784003, 1.98747], [5.567996, 2.784011, 9.848541], [5.567993, 2.784019, 17.709612], [2.783997, 5e-06, 5.873599], [2.783994, 1.3e-05, 13.73467], [5.567998, 2.784004, 5.873601], [5.567995, 2.784012, 13.734672], [5.567992, 2.78402, 21.595743], [1.094208, 1.692032, 23.175364], [1.094208, 1.692032, 31.46599], [1.094208, 1.692032, 39.756616], [3.83582, 1.064067, 24.028184], [3.83582, 1.064067, 32.31881], [3.83582, 1.064067, 40.609436], [3.835828, 1.064045, 0.337583], [1.732164, 4.503977, 23.353019], [1.732164, 4.503977, 31.643645], [1.732164, 4.503977, 39.934271], [4.473776, 3.876012, 24.205838], [4.473776, 3.876012, 32.496464], [4.473776, 3.876012, 40.78709], [4.473784, 3.87599, 0.515237], [0.495495, 0.16797, 25.763258], [0.495495, 0.16797, 34.053884], [0.495495, 0.16797, 42.34451], [2.192035, 2.88873, 25.763258], [2.192035, 2.88873, 34.053884], [2.192035, 2.88873, 42.34451], [1.094208, 1.692032, 28.351151], [1.094208, 1.692032, 36.641777], [1.094208, 1.692032, 44.932403], [3.83582, 1.064067, 27.498332], [3.83582, 1.064067, 35.788958], [3.83582, 1.064067, 44.079584], [1.732164, 4.503977, 28.173497], [1.732164, 4.503977, 36.464123], [1.732164, 4.503977, 44.754749], [4.473776, 3.876012, 27.320677], [4.473776, 3.876012, 35.611303], [4.473776, 3.876012, 43.901929], [5.072489, 5.400074, 21.617945], [5.072489, 5.400074, 29.908571], [5.072489, 5.400074, 38.199197], [5.072489, 5.400074, 46.489823], [3.375949, 2.679314, 29.908571], [3.375949, 2.679314, 38.199197], [3.375949, 2.679314, 46.489823], [5.567992, 2.2e-05, 23.690601], [5.567992, 2.2e-05, 31.981227], [5.567992, 2.2e-05, 40.271853], [2.783992, 2.784022, 23.690601], [2.783992, 2.784022, 31.981227], [2.783992, 2.784022, 40.271853], [2.784, 2.784, -0.0], [5.567992, 2.2e-05, 27.835914], [5.567992, 2.2e-05, 36.12654], [5.567992, 2.2e-05, 44.417166], [2.783992, 2.784022, 27.835914], [2.783992, 2.784022, 36.12654], [2.783992, 2.784022, 44.417166], [2.839425, 5.35787, 25.763258], [2.839425, 5.35787, 34.053884], [2.839425, 5.35787, 42.34451], [5.511892, 2.601436, 25.763258], [5.511892, 2.601436, 34.053884], [5.511892, 2.601436, 42.34451], [2.728559, 0.210174, 21.617945], [2.728559, 0.210174, 29.908571], [2.728559, 0.210174, 38.199197], [2.728559, 0.210174, 46.489823], [0.056092, 2.966608, 29.908571], [0.056092, 2.966608, 38.199197], [0.056092, 2.966608, 46.489823]]}, "structure_after_relaxing_A": {"symbols": ["O", "O", "O", "O", "O", "O", "O", "O", "O", "O", "O", "O", "O", "O", "O", "O", "O", "O", "O", "O", "O", "O", "O", "O", "O", "O", "O", "O", "O", "O", "O", "O", "O", "Ti", "Ti", "Ti", "Ge", "Ge", "Ge", "Ge", "Ge", "Ge", "Ge", "Ge", "Ba", "Ba", "Ba", "Ba", "Ba", "Ba", "Ba", "Ba", "Ba", "Ba", "Ba", "O", "O", "O", "O", "O", "O", "O", "O", "O", "O", "O", "O", "O", "O", "O", "O", "O", "O", "O", "O", "O", "O", "O", "O", "O", "O", "O", "O", "O", "O", "O", "O", "O", "O", "O", "O", "O", "O", "O", "Sc", "Sc", "Sc", "Sc", "Sc", "Sc", "Sc", "Sc", "Sc", "Sc", "Sc", "Sc", "Sc", "La", "La", "La", "Bi", "Bi", "Bi", "La", "La", "La", "La", "Bi", "Bi", "Bi"], "cell": [[5.568, 0.0, 0.0], [0.0, 5.568, 0.0], [-8e-06, 2.2e-05, 48.56248]], "positions": [[1.202219, 1.491955, 48.16854], [1.416256, 1.416263, 7.861069], [1.406577, 1.421232, 15.724166], [4.151722, 1.416283, 7.861073], [4.146918, 1.4211, 15.733536], [1.517121, 4.394214, 48.223872], [1.416273, 4.151732, 7.861068], [1.40952, 4.153573, 15.718954], [4.151738, 4.151753, 7.861072], [4.148132, 4.149582, 15.731224], [0.063957, 0.010331, 1.989606], [5.567998, 1.3e-05, 9.866312], [5.576202, -0.007994, 17.730333], [2.739748, 2.772939, 2.079278], [2.783994, 2.784009, 9.854783], [2.751299, 2.791728, 17.718467], [1.394115, 1.364949, 3.959922], [1.391958, 1.391974, 11.791608], [1.418971, 1.342132, 19.723144], [4.191998, 1.380079, 3.922709], [4.176383, 1.391626, 11.791603], [4.163644, 1.389785, 19.615353], [1.376712, 4.17009, 3.95289], [1.391608, 4.176398, 11.79161], [1.40386, 4.199279, 19.729401], [4.186441, 4.186154, 3.915924], [4.176033, 4.176049, 11.791605], [4.104097, 4.226377, 19.665432], [5.563465, -0.004576, 5.882863], [5.567994, 1.1e-05, 13.716901], [2.79242, 2.781564, 5.863621], [2.783997, 2.784014, 13.72843], [2.845874, 2.710273, 21.494185], [-0.06677, 0.026395, -0.077183], [5.567997, 8e-06, 7.861071], [5.568989, 0.000452, 15.71875], [2.783997, 2.784008, 7.861071], [2.780895, 2.786376, 15.714452], [5.57987, -0.005471, 3.926801], [5.567996, 1.2e-05, 11.791606], [5.548842, 0.014807, 19.658273], [2.775263, 2.774328, 3.942553], [2.783996, 2.784012, 11.791606], [2.796488, 2.799968, 19.646398], [2.787961, -0.016783, 2.001581], [2.783997, 1e-05, 9.848543], [2.773882, 0.006304, 17.699143], [5.568341, 2.768954, 2.005397], [5.567996, 2.784011, 9.848541], [5.56489, 2.790148, 17.724869], [2.789206, -0.004756, 5.876713], [2.783994, 1.3e-05, 13.73467], [5.566622, 2.780936, 5.876871], [5.567995, 2.784012, 13.734672], [5.571889, 2.813566, 21.636172], [1.068685, 1.706949, 23.644307], [1.094208, 1.692032, 31.46599], [1.096398, 1.693344, 39.755534], [3.839815, 1.005089, 23.731805], [3.83582, 1.064067, 32.31881], [3.835962, 1.073597, 40.615462], [4.053899, 1.176279, -0.032631], [1.800857, 4.531228, 23.365666], [1.732164, 4.503977, 31.643645], [1.729718, 4.50863, 39.939316], [4.491915, 3.846491, 24.137837], [4.473776, 3.876012, 32.496464], [4.464905, 3.889168, 40.802631], [4.414386, 4.034601, 0.01413], [0.465411, 0.105916, 25.773394], [0.495495, 0.16797, 34.053884], [0.483401, 0.166913, 42.335805], [2.266452, 2.92024, 25.769359], [2.192035, 2.88873, 34.053884], [2.184063, 2.894684, 42.331945], [1.106501, 1.685354, 28.331693], [1.094208, 1.692032, 36.641777], [1.07072, 1.704408, 44.917759], [3.822357, 1.042774, 27.479281], [3.83582, 1.064067, 35.788958], [3.801135, 1.039981, 44.138141], [1.732293, 4.49141, 28.174618], [1.732164, 4.503977, 36.464123], [1.738949, 4.534793, 44.709789], [4.475153, 3.881081, 27.324173], [4.473776, 3.876012, 35.611303], [4.479285, 3.866833, 43.937843], [5.430018, 5.573628, 21.500758], [5.074343, 5.404372, 29.912197], [5.072489, 5.400074, 38.199197], [5.183613, 5.368552, 46.476061], [3.388241, 2.671036, 29.910789], [3.375949, 2.679314, 38.199197], [3.267441, 2.756066, 46.434849], [5.638348, -0.034974, 23.730328], [5.567992, 2.2e-05, 31.981227], [5.565031, 0.009519, 40.263365], [2.763124, 2.752167, 23.704093], [2.783992, 2.784022, 31.981227], [2.781854, 2.788437, 40.263511], [2.789413, 2.820596, -0.05388], [5.55916, -0.017369, 27.845687], [5.567992, 2.2e-05, 36.12654], [5.58321, 0.028019, 44.376791], [2.830804, 2.794653, 27.84508], [2.783992, 2.784022, 36.12654], [2.731594, 2.778714, 44.396941], [2.880579, 5.367651, 25.726589], [2.839425, 5.35787, 34.053884], [2.838256, 5.363516, 42.344509], [5.631579, 2.568089, 25.699416], [5.511892, 2.601436, 34.053884], [5.504144, 2.628809, 42.35309], [2.797878, 0.066609, 21.572403], [2.725786, 0.208428, 29.897827], [2.728559, 0.210174, 38.199197], [2.710868, 0.188042, 46.454333], [0.074412, 2.959083, 29.883406], [0.056092, 2.966608, 38.199197], [-0.071852, 3.035566, 46.553545]]}}, "run_times": ["r²SCAN relaxation of a strained layer in the DFT code, 4 runs (20 atoms): 34 to 71 s each on 16 vCPUs (AMD EPYC, Intel Xeon).", "r²SCAN bands and permittivity of a strained layer in the DFT code, 2 runs (20 atoms): 59 to 72 s each on 16 vCPUs (AMD EPYC).", "r²SCAN, HSE06, dielectric-dependent hybrid and spin–orbit levels of a strained layer in the DFT code, 2 runs (20 atoms): 91 to 152 s each on 16 vCPUs (AMD EPYC).", "r²SCAN relaxation of the superlattice (120 atoms): 273 s on 16 vCPUs (AMD EPYC)."]}